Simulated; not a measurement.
{"formula": "V12RuSi3", "space_group": "Pmmm", "property": "Bader charges", "method": {"name": "r²SCAN, with Bader's analysis of the density", "program": "our DFT code", "known_error": "In our tests on over 100 crystals, our DFT code's and VASP's mean charges of an element differed by 0.01 e in the median, and by about 0.3 e at most, in perchlorates, where our DFT code's match a calculation with all the electrons."}, "notes": ["Sites are numbered by element in the order of the structure's list, and are given only where an element's atoms differ by 0.05 e or more.", "A Bader charge is not an oxidation state: in a salt it's usually smaller, and in an alloy it also counts how the atoms share the space.", "Our own script averages the atoms' charges, and gives any maximum of the density on a bond between two like atoms of a non-metal or metalloid to those atoms.", "Electrons between the atoms, as in an electride, count as an atom's unless the density has a maximum there."], "structure": {"cell": {"a": 4.693, "b": 4.69, "c": 9.385}, "sites": [["V", "2m", 0, 0.2492, 0], ["V", "2n", 0, 0.2465, 0.5], ["V", "2s", 0.5, 0, 0.121], ["V", "2s", 0.5, 0, 0.3706], ["V", "4x", 0.2504, 0.5, 0.2513], ["Ru", "1f", 0.5, 0.5, 0], ["Si", "1h", 0.5, 0.5, 0.5], ["Si", "2q", 0, 0, 0.252]], "relaxed_in": "r²SCAN", "starting_structure": "a calculated one from the Alexandria database"}, "values": {"mean_charges_e": {"V": 0.53, "Ru": -1.97, "Si": -1.47}, "charges_of_unlike_sites_e": {"V1": 0.56, "V2": 0.52, "V3": 0.58, "V4": 0.49, "V5": 0.53}, "mean_basin_volumes_Å3": {"V": 11.1, "Ru": 20.0, "Si": 17.7}}, "ground_state": {"method": "r²SCAN", "program": "our DFT code", "energy_above_hull_meV_per_atom": 11, "magnetic_order": "none"}, "run_times": {"this_property": ["Our DFT code, r²SCAN single point with Bader charges (16 atoms, 448 k-points): 22 s on 16 vCPUs (AMD EPYC)."]}}